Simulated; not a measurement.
{"material": "amorphous In₆₃Sn₃₇ oxide", "family": "amorphous oxide semiconductors", "design": {"base": "In", "second": "Sn", "second_percent": 37, "third": null, "third_percent": 0, "fourth": null, "fourth_percent": 0}, "nominal_atomic_percent": {"In": 23.46, "O": 62.76, "Sn": 13.78}, "method": "One cell of this glass, which learned potentials quenched from the melt and DFT then relaxed. One cell's values scatter about the glass's. Springs kept the hot anions from pairing. So fast a quench leaves more disorder than a real glass has, and the composition may really crystallise or unmix. VASP then calculated the cells in r²SCAN+rVV10 at one k-point, without spin. A cell counts as relaxed if no force is over 0.15 eV/Å. A learned potential proposes how the ions follow a strain or a field, and directions in which it slides are pinned. That can leave one cell's modulus a fifth too high. The moduli are Voigt's averages, an upper bound. Neighbours are counted within 1.32 times the cation's usual distance to its three nearest anions, and their means are over the cations. The mean bond length averages each kind of bond's median. The formation energy is from the elements' crystals and molecules, whose runs had their own cutoff and k-meshes, with no correction. The electrons' responses are plain r²SCAN's. The spectrum is of independent electrons on a finer mesh, with the empty bands raised by HSE06's shift. Tauc's line is fitted where α is 30,000 to 200,000 per cm, and no gap is given where it ends well below the cells' lowest transitions. The index is at 633 nm, from ε∞ in a finite field, with that spectrum's dispersion.", "check_against_measurements": {"summary": "Against measurements on dense films and bulk glasses of oxides and oxynitrides, this method's mean error, and its root-mean-square error in a change, were: density 1% low and 5% (45 cases); Young's modulus 18% low and 21% (29 cases); index 1% high and 3% (34 cases); dielectric constant κ 3% low and 37% (76 cases); Tauc gap 13% low and 23% (31 cases, and 1 with no value). Over amorphous materials of all sorts, they were 1% high and 2% for 50 bond lengths, and 1% high and 13% for 53 coordination numbers. No formation energy or thermal conductivity was compared.", "properties": {"density": {"bar": "met", "least_change_taken_as_resolved": "12%"}, "Young's modulus": {"bar": "missed, with an error in a change of 21% (23% among films), against a bar of 11% and 64% for predicting no change", "least_change_taken_as_resolved": "26%"}, "refractive index": {"bar": "missed, with an error in a change of 4.1% among films, against a bar of 3.5% and 19% for predicting no change", "least_change_taken_as_resolved": "7%"}, "dielectric constant κ": {"bar": "missed, with an error in a change of 37% (45% among films), against a bar of 15% and 90% for predicting no change", "least_change_taken_as_resolved": "57%"}, "mean bond length": {"bar": "missed, with an error in a change of 2.7% among films, against a bar of 2% and 22% for predicting no change", "least_change_taken_as_resolved": "4%"}, "mean coordination number": {"bar": "missed, with an error in a change of 13% (15% among films), against a bar of 10% and 69% for predicting no change", "least_change_taken_as_resolved": "17%"}}}, "atoms_in_the_cell": {"In": 24, "O": 64, "Sn": 14}, "density_g_per_cm3": 6.612, "youngs_modulus_gpa": 117.324, "mean_coordination": 5.711, "mean_bond_length_angstrom": 2.117, "formation_energy_ev_per_atom": -1.764, "bulk_modulus_gpa": 110.655, "shear_modulus_gpa": 44.331, "failures": [], "structure_from_the_learned_potential": {"cubic_cell_side_angstrom": 11.101, "positions_angstrom": {"In": [[10.375, 7.788, 4.799], [8.049, 10.015, 4.538], [1.717, 6.508, 3.275], [0.386, 2.471, 8.898], [6.788, 6.257, 3.896], [2.393, 8.263, 0.009], [5.717, 0.727, 3.665], [5.619, 2.692, 0.931], [2.407, 10.913, 9.112], [0.387, 1.568, 3.548], [1.822, 5.308, 9.363], [1.192, 4.56, 6.244], [8.587, 8.832, 7.54], [9.768, 11.085, 9.563], [7.567, 2.764, 9.529], [9.271, 5.613, 8.013], [7.626, 8.805, 10.612], [6.389, 3.984, 6.376], [0.606, 3.814, 1.246], [6.268, 6.09, 8.871], [3.223, 3.661, 3.463], [4.346, 5.904, 1.105], [5.106, 11.012, 10.46], [4.998, 8.892, 2.191]], "O": [[3.145, 7.624, 1.86], [5.748, 9.223, 0.253], [8.976, 10.334, 0.407], [3.591, 10.193, 3.107], [9.358, 1.901, 10.351], [7.981, 7.457, 8.988], [5.423, 5.301, 5.112], [10.627, 3.431, 2.962], [2.02, 6.355, 7.41], [10.233, 7.255, 7.047], [10.818, 6.439, 2.482], [6.971, 1.729, 2.405], [7.402, 5.618, 7.125], [7.618, 3.327, 0.571], [1.42, 9.293, 6.513], [2.8, 5.425, 4.909], [9.821, 0.851, 2.256], [1.621, 0.209, 4.891], [1.194, 8.31, 4.064], [9.683, 9.612, 5.835], [7.428, 2.55, 7.47], [7.944, 10.19, 9.008], [4.779, 4.135, 2.106], [5.496, 3.45, 9.949], [3.64, 1.421, 9.758], [8.11, 4.82, 9.573], [6.39, 9.917, 3.334], [0.654, 0.657, 9.937], [2.254, 3.639, 8.059], [4.587, 2.322, 6.828], [1.71, 0.952, 7.395], [10.648, 9.666, 8.257], [2.213, 4.931, 2.073], [3.144, 6.348, 10.529], [4.611, 0.917, 1.394], [6.937, 9.093, 6.209], [9.984, 1.186, 7.633], [2.148, 8.829, 9.142], [10.772, 4.149, 7.717], [1.242, 3.634, 10.448], [9.458, 9.076, 3.246], [0.309, 8.655, 0.634], [10.286, 1.065, 5.133], [8.599, 7.282, 0.615], [8.656, 6.605, 4.642], [8.501, 3.701, 5.149], [4.066, 10.684, 5.794], [3.035, 10.276, 0.116], [0.211, 6.727, 9.656], [4.545, 10.305, 8.544], [1.008, 10.786, 2.396], [0.061, 5.649, 4.867], [7.96, 5.1, 2.559], [3.995, 8.128, 5.455], [7.372, 0.784, 5.168], [4.151, 1.918, 4.178], [1.95, 2.182, 2.177], [10.041, 4.935, 0.397], [6.134, 6.035, 10.99], [4.974, 7.438, 7.755], [1.801, 2.885, 5.059], [5.622, 6.992, 2.478], [6.782, 1.104, 10.733], [4.747, 4.847, 7.754]], "Sn": [[3.066, 1.424, 5.852], [7.952, 5.289, 0.514], [3.998, 6.265, 6.371], [8.351, 1.372, 1.02], [8.746, 1.931, 6.073], [2.737, 0.364, 1.707], [2.613, 9.515, 4.792], [10.401, 10.021, 1.811], [10.533, 6.862, 0.521], [0.116, 10.927, 6.528], [5.09, 9.294, 6.936], [0.772, 8.006, 7.997], [9.574, 4.922, 3.787], [4.093, 3.003, 8.624]]}}, "structure_relaxed_by_dft": {"cubic_cell_side_angstrom": 11.097, "positions_angstrom": {"In": [[10.377, 7.789, 4.804], [8.046, 10.01, 4.534], [1.726, 6.515, 3.268], [0.387, 2.465, 8.894], [6.79, 6.248, 3.912], [2.395, 8.257, 0.003], [5.713, 0.733, 3.668], [5.621, 2.696, 0.936], [2.402, 10.906, 9.114], [0.387, 1.57, 3.549], [1.833, 5.308, 9.356], [1.186, 4.556, 6.236], [8.584, 8.82, 7.538], [9.759, 11.078, 9.564], [7.573, 2.771, 9.526], [9.237, 5.582, 7.959], [7.615, 8.792, 10.604], [6.335, 3.951, 6.372], [0.615, 3.801, 1.238], [6.248, 6.083, 8.875], [3.224, 3.667, 3.464], [4.356, 5.904, 1.117], [5.114, 11.014, 10.45], [4.998, 8.89, 2.193]], "O": [[3.146, 7.63, 1.855], [5.748, 9.229, 0.256], [8.968, 10.324, 0.41], [3.593, 10.197, 3.109], [9.372, 1.907, 10.358], [7.953, 7.449, 8.975], [5.399, 5.293, 5.106], [10.632, 3.433, 2.96], [2.017, 6.357, 7.401], [10.22, 7.241, 7.053], [10.824, 6.44, 2.48], [6.979, 1.719, 2.411], [7.358, 5.584, 7.112], [7.623, 3.329, 0.581], [1.404, 9.281, 6.502], [2.792, 5.423, 4.903], [9.82, 0.854, 2.259], [1.617, 0.209, 4.885], [1.191, 8.316, 4.05], [9.677, 9.616, 5.836], [7.42, 2.546, 7.47], [7.934, 10.183, 8.998], [4.785, 4.133, 2.116], [5.49, 3.46, 9.948], [3.637, 1.424, 9.753], [8.121, 4.819, 9.565], [6.395, 9.922, 3.323], [0.653, 0.652, 9.941], [2.24, 3.627, 8.045], [4.589, 2.328, 6.831], [1.703, 0.948, 7.394], [10.646, 9.657, 8.264], [2.213, 4.932, 2.068], [3.16, 6.335, 10.527], [4.616, 0.917, 1.397], [6.934, 9.089, 6.201], [9.97, 1.181, 7.638], [2.155, 8.822, 9.133], [10.751, 4.129, 7.695], [1.253, 3.631, 10.436], [9.461, 9.072, 3.249], [0.312, 8.657, 0.634], [10.281, 1.067, 5.135], [8.61, 7.283, 0.601], [8.657, 6.609, 4.654], [8.526, 3.706, 5.155], [4.065, 10.686, 5.796], [3.036, 10.272, 0.113], [0.24, 6.733, 9.667], [4.545, 10.3, 8.542], [1.009, 10.784, 2.388], [0.063, 5.656, 4.867], [7.97, 5.112, 2.561], [3.987, 8.127, 5.447], [7.37, 0.787, 5.17], [4.152, 1.928, 4.185], [1.959, 2.185, 2.173], [10.047, 4.931, 0.399], [6.137, 6.036, 10.999], [4.976, 7.44, 7.742], [1.793, 2.881, 5.055], [5.619, 6.991, 2.5], [6.792, 1.105, 10.727], [4.711, 4.853, 7.76]], "Sn": [[3.061, 1.424, 5.849], [7.96, 5.291, 0.512], [3.984, 6.268, 6.364], [8.354, 1.376, 1.02], [8.743, 1.935, 6.074], [2.741, 0.363, 1.704], [2.609, 9.513, 4.787], [10.396, 10.018, 1.811], [10.542, 6.858, 0.524], [0.111, 10.923, 6.527], [5.093, 9.297, 6.931], [0.768, 8.0, 7.998], [9.58, 4.925, 3.787], [4.082, 3.009, 8.63]]}}, "run_times": ["melt and quench on the learned potential PET-MAD-S 1.6 (with VASP's single points, to correct its pressure), 6 runs (102 atoms): 3,323 to 5,258 s each on 16 vCPUs (AMD EPYC, Intel Xeon).", "r²SCAN+rVV10 relaxation in VASP, 6 runs (102 atoms): 1,134 to 2,876 s each on 16 vCPUs (AMD EPYC, Intel Xeon).", "r²SCAN response to a field in VASP, 4 runs (102 atoms): 2,427 to 4,080 s each on 16 vCPUs (AMD EPYC).", "r²SCAN+rVV10 force constants in VASP, 4 runs (102 atoms): 1,032 to 1,417 s each on 16 vCPUs (AMD EPYC).", "r²SCAN+rVV10 elastic constants in VASP, 6 runs (102 atoms): 1,369 to 2,360 s each on 16 vCPUs (AMD EPYC).", "HSE06 levels in VASP, 4 runs (102 atoms): 212 to 385 s each on 16 vCPUs (AMD EPYC, Intel Xeon).", "r²SCAN optical spectrum in VASP, 4 runs (102 atoms): 1,621 to 2,155 s each on 16 vCPUs (AMD EPYC)."]}